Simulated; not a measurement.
{"formula": "RhGa", "space_group": "Pm-3m", "property": "Bader charges", "method": {"name": "r²SCAN, with Bader's analysis of the density", "program": "our DFT code", "known_error": "In our tests on over 100 crystals, our DFT code's and VASP's mean charges of an element differed by 0.01 e in the median, and by about 0.3 e at most, in perchlorates, where our DFT code's match a calculation with all the electrons."}, "notes": ["A Bader charge is not an oxidation state: in a salt it's usually smaller, and in an alloy it also counts how the atoms share the space.", "Our own script averages the atoms' charges, and gives any maximum of the density on a bond between two like atoms of a non-metal or metalloid to those atoms.", "Electrons between the atoms, as in an electride, count as an atom's unless the density has a maximum there."], "structure": {"cell": {"a": 3.003}, "sites": [["Rh", "1a", 0, 0, 0], ["Ga", "1b", 0.5, 0.5, 0.5]], "relaxed_in": "r²SCAN", "starting_structure": "a measured one from the Crystallography Open Database"}, "values": {"mean_charges_e": {"Rh": -0.67, "Ga": 0.67}, "mean_basin_volumes_Å3": {"Rh": 16.2, "Ga": 10.8}}, "ground_state": {"method": "r²SCAN", "program": "our DFT code", "energy_above_hull_meV_per_atom": 0, "magnetic_order": "none"}, "run_times": {"this_property": ["Our DFT code, r²SCAN single point with Bader charges (2 atoms, 8,788 k-points): 3 s on 4 vCPUs (AMD EPYC)."]}}